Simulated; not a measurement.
{"formula": "K3H2At3", "space_group": "P-1", "property": "band gap", "method": {"name": "HSE06, without phonons or spin–orbit coupling, but for the values that name the coupling", "program": "dft", "known_error": "We have no test against measurement on compounds of At, and in our tests on ten ionic halides to which it gave 4 to 6 eV, HSE06 was 1.1 to 2.6 eV narrower than the measured band gap."}, "notes": ["The change that spin–orbit coupling makes to the gap is from HSE06 made self-consistent with it.", "Coordinates of k are in the reciprocal axes of the conventional cell.", "The remaining notes are on the crystal's structure and ground state.", "The crystal's structure is within 0.1 Å of space group C2/m.", "Nearly all the compounds of At from which the hull is built are copies of like elements' compounds, so a missing competing phase is likelier than usual.", "Spin–orbit coupling, left out unless a result names it, is strong in At. In our r²SCAN tests it raised four astatides' formation energies by 0.2 eV per At atom, lowered KAtF₄'s by as much, and narrowed the astatides' gaps by up to 0.9 eV."], "values": {"band_gap_eV": 4.28, "gap_type": "indirect, but nearly direct", "valence_top_at": "zone-boundary point k = (0, 0, 0.5)", "conduction_bottom_at": "Γ", "least_direct_gap_eV": 4.31, "least_direct_gap_at": "Γ", "band_gap_with_spin_orbit_eV": 3.4, "gap_type_with_spin_orbit": "direct, or nearly so", "least_direct_gap_with_spin_orbit_eV": 3.4}, "structure": {"cell": {"a": 5.056, "b": 5.06, "c": 12.381, "alpha": 82.04, "beta": 82.53, "gamma": 89.51}, "sites": [["K", "1a", 0, 0, 0], ["K", "2i", 0.4045, 0.3981, 0.2919], ["H", "2i", 0.4497, 0.4509, 0.5164], ["At", "1e", 0.5, 0.5, 0], ["At", "2i", 0.0918, 0.0983, 0.7016]], "relaxed_in": "r²SCAN+rVV10", "starting_structure": "a guess, made by putting other elements into another crystal's structure, with its cell estimated from like compounds, by learned potentials and a fit to DFT's volumes"}, "ground_state": {"method": "r²SCAN+rVV10", "program": "dft", "energy_above_hull_meV_per_atom": 36, "band_gap_eV": 3.88, "band_gap_with_spin_orbit_eV": 3.08, "magnetic_order": "none"}, "notes_on_the_results": {"notes": ["At their nearest, the two edges' k-points lie 0.26 Å⁻¹ apart."]}, "run_times": {"this_property": ["HSE06 single point with band energies, 2 runs (8 atoms): 15 s (16 k-points, bands at 1 k-point) and 26 s (18 k-points, bands at 6 k-points) on 16 vCPUs (Intel Xeon).", "HSE06+SOC single point with band energies (8 atoms, 16 k-points, bands at 1 k-point): 10 min on 16 vCPUs (Intel Xeon).", "Together these used 2.9 vCPU-hours."]}}